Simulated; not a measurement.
{"formula": "Y2RhZn", "space_group": "P2_1/m", "property": "Bader charges", "method": {"name": "r²SCAN, with Bader's analysis of the density", "program": "our DFT code", "known_error": "In our tests on over 100 crystals, our DFT code's and VASP's mean charges of an element differed by 0.01 e in the median, and by about 0.3 e at most, in perchlorates, where our DFT code's match a calculation with all the electrons."}, "notes": ["A Bader charge is not an oxidation state: in a salt it's usually smaller, and in an alloy it also counts how the atoms share the space.", "Our own script averages the atoms' charges, and gives any maximum of the density on a bond between two like atoms of a non-metal or metalloid to those atoms.", "Electrons between the atoms, as in an electride, count as an atom's unless the density has a maximum there."], "caution": "The crystal's structure or ground state is in some doubt; see the notes after the results.", "values": {"mean_charges_e": {"Y": 1.55, "Rh": -2.08, "Zn": -1.02}, "mean_basin_volumes_Å3": {"Y": 17.1, "Rh": 30.6, "Zn": 24.1}}, "structure": {"cell": {"a": 5.648, "b": 4.371, "c": 7.732, "beta": 111.1}, "sites": [["Y", "2e", 0.2127, 0.25, 0.4363], ["Y", "2e", 0.2287, 0.25, 0.9232], ["Rh", "2e", 0.6426, 0.25, 0.2836], ["Zn", "2e", 0.6523, 0.25, 0.7861]], "relaxed_in": "r²SCAN", "starting_structure": "a calculated one from the Alexandria database"}, "ground_state": {"method": "r²SCAN", "program": "our DFT code", "energy_above_hull_meV_per_atom": 8, "magnetic_order": "none"}, "notes_on_the_results": {"notes": ["The remaining notes are on the crystal's structure and ground state.", "Learned potentials relaxed some other structures of this formula and put them higher, and DFT didn't calculate them, so one may still be lower."]}, "run_times": {"this_property": ["Our DFT code, r²SCAN single point with Bader charges (8 atoms, 528 k-points): 13 s on 16 vCPUs (AMD EPYC)."]}}